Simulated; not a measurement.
{"formula": "Rb3Hg2MnCl9", "space_group": "P-3m1", "property": "band gap", "method": {"name": "HSE06, without phonons or spin–orbit coupling, but for the values that name the coupling", "program": "dft", "known_error": "We have no test on such magnets, and in our tests on 44 magnetic insulators of 3d metals HSE06 missed the measured gap by 0.7 eV on average."}, "notes": ["Whether the gap is direct is judged in the zone of the magnetic cell, which is twice as large as the crystal's primitive cell and folds its bands.", "HSE06 can hold up moments and open a false gap in a compound that is really a metal, as many with one d electron or a mixed valence are.", "That is with the moments along c, and is only an estimate, since a magnet's band edges may be other states in the two methods.", "The remaining notes are on the crystal's structure and ground state.", "A non-collinear magnetic order, of which none was calculated, may be lower.", "r²SCAN+U+rVV10 can choose the wrong magnetic order, or give one to a crystal that really has none."], "structure": {"cell": {"a": 7.313, "c": 8.964}, "sites": [["Rb", "1a", 0, 0, 0], ["Rb", "2d", "1/3", "2/3", 0.3319], ["Hg", "2d", "1/3", "2/3", 0.8262], ["Mn", "1b", 0, 0, 0.5], ["Cl", "3e", 0.5, 0, 0], ["Cl", "6i", 0.1618, 0.8382, 0.6603]], "relaxed_in": "r²SCAN+U+rVV10 (U = 1.7 eV on Mn)", "starting_structure": "a calculated one from the Alexandria database"}, "values": {"band_gap_eV": 1.15, "gap_type": "indirect", "least_direct_gap_eV": 1.62, "band_gap_with_spin_orbit_eV": 1.13, "sizes_of_the_largest_moments_within_atomic_spheres_μB": {"Mn": 4.45}}, "ground_state": {"method": "r²SCAN+U+rVV10", "program": "dft", "energy_above_hull_meV_per_atom": 31, "band_gap_eV": 0.48, "band_gap_with_spin_orbit_eV": 0.46, "magnetic_order": "antiferromagnetic"}, "notes_on_the_results": {"notes": ["The gap with spin–orbit coupling is HSE06's, less the 0.02 eV that the coupling takes from the gap in r²SCAN+U+rVV10 on this structure."]}, "run_times": {"this_property": ["HSE06 single point with band energies (30 atoms, 12 k-points, bands at 5 k-points, spin-polarised): 2.4 min on 32 vCPUs (Intel Xeon)."]}}